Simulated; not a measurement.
{"formula": "InAlSb2", "space_group": "R3m", "property": "point defect", "of": {"defect": "Mn on In's site"}, "method": {"name": "HSE06 supercell at one k-point, with the atoms held where r²SCAN+rVV10 left them after a search in PBEsol, and corrected for its size", "program": "VASP 6.6.1, with our DFT code for the band gap and the permittivities, and pydefect 0.10.1 for the correction", "known_error": "Twelve levels of V to Ni in five semiconductors, none an oxide or halide, lay 0.2 eV too near the valence band on average and up to 0.75."}, "notes": ["Charges from +4 to −4 were calculated, in a supercell of 48 atoms whose images lie 11.9 Å apart. There, at one mean-value k-point, away from Γ, VASP relaxed 50 defect structures with PBEsol, and then, with r²SCAN+rVV10, the best at each charge that the defect held. A relaxation stops, often at its first step in the second functional, once it is predicted to gain under 4 meV more in the first or 8 meV in the second, and that gain is counted. One that runs out of steps may have up to 50 meV left. The size correction (after Kumagai and Oba) uses a static permittivity of 13.6 to 13.7 by axis.", "Where Mn has a partly filled d or f shell, its levels are less sure, since its structures and spins come from semilocal functionals, and a hybrid too can misplace such a shell.", "Only the nearest neighbours are listed, so longer bonds may be left out.", "The remaining notes are on the crystal's structure and ground state.", "Without spin–orbit coupling, a narrow gap in r²SCAN+rVV10 of a compound of Sb, Te, Hg or Tl can be too wide as well as too narrow.", "With spin–orbit coupling a gap in r²SCAN+rVV10 is usually too narrow, so it needn't be nearer the real one than the gap without."], "caution": "Some of these results are doubtful; see the notes after them.", "values": {"host_band_gap_eV": 1.16, "stable_charges": [0, -1], "further_charges_may_be_stable": true, "transition_levels": [{"charges": "0/-1", "above_valence_band_eV": null, "below_conduction_band_eV": null}]}, "structure": {"cell": {"a": 4.48, "c": 21.959}, "sites": [["In", "3a", 0, 0, 0], ["Al", "3a", 0, 0, 0.4989], ["Sb", "3a", 0, 0, 0.1285], ["Sb", "3a", 0, 0, 0.6199]], "relaxed_in": "r²SCAN+rVV10", "starting_structure": "a calculated one from the Alexandria database"}, "ground_state": {"method": "r²SCAN+rVV10", "program": "our DFT code", "energy_above_hull_meV_per_atom": 15, "magnetic_order": "none"}, "notes_on_the_results": {"notes": ["VASP then ran HSE06 on four of the defect's structures and on the perfect cell, with the atoms held. Those are the states that were stable in r²SCAN or might become so, with any other spin that lay lowest in PBEsol but that neither of the two could hold, and the hybrid hasn't tested any other charge. The valence-band top is the perfect cell's highest level, moved by r²SCAN's step from its k-point to the true top, and the gap of 1.2 eV is HSE06's by our DFT code. These values leave out spin–orbit coupling, which narrows the ground state's gap by 0.22 eV.", "As the Fermi level rises through the gap, the defect's charge goes from 0 to −1. (0/−1) isn't settled: at a charge of 0, a further hole may well be held like the one before it, but this method can't show by how much. It isn't known whether the defect can turn positive.", "Counting from the valence-band top, the study from r²SCAN+rVV10's energies, in the same gap, has (0/−1) not settled.", "At a charge of −1, with five unpaired electrons and 95% of the atoms' spin on one Mn, it has 4 Sb at 2.68 Å, where In had 4 Sb at 2.78 to 2.82 Å.", "In HSE06 some of the charge is in a band at a charge of +4, 0 and −4, so those are left out.", "These further numbers aren't settled. A state at a charge of 0 isn't counted, since some of the charge is in a band. If it is counted, then by HSE06's own states, at +4, 0, −1 and −4, (0/−1) lies 0.15 eV above the valence-band top. The energy of so spread a hole depends on the cell. At its one k-point, the perfect crystal's highest filled level lies 0.19 eV below the valence-band top, and the hole gains up to 0.09 eV by exchange with itself.", "The remaining notes are on the crystal's structure and ground state.", "The crystal lies 15 meV per atom above another structure of this formula, one from Alexandria in space group I-42d."]}, "run_times": {"this_property": ["Our DFT code, r²SCAN single point, 2 runs (4 atoms): 4 s (108 k-points) and 7 s (338 k-points) on 4 vCPUs (AMD EPYC).", "Our DFT code, r²SCAN single point with band energies, 3 runs (4 atoms, 196 k-points): from 6 s (bands at 3 k-points) to 10 s (bands at 98 k-points) on 4 vCPUs (AMD EPYC), summing to 25 s.", "Our DFT code, HSE06 single point (4 atoms, 108 k-points): 15 s on 16 vCPUs (AMD EPYC).", "Our DFT code, r²SCAN DFPT Γ-point phonons, permittivity and Born charges with their ground state (4 atoms, 196 k-points, 9×9×9 k-mesh for the density and further k-points of its own for the field's response): 57 s on 16 vCPUs (AMD EPYC).", "pydefect, finite-size charge corrections, 56 runs: 2 to 3 s each on 4 vCPUs, summing to 2.0 min.", "Its runs, timed or not, include those on the perfect crystal, and the semilocal search for the defect's structures."]}}